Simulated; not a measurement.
{"formula": "C34H20", "space_group": "C2", "property": "refractive index and optical absorption", "method": {"name": "r²SCAN+rVV10 by independent particles, moved to HSE06's gap, without excitons, local fields, phonons or spin–orbit coupling", "program": "dft", "known_error": "In our tests on three crystals of molecules or rare-gas atoms the refractive index was 6 to 9% too high, partly because their relaxed cells are denser than the measured ones."}, "notes": ["Local fields, which are strong in a molecule or a molecular ion, would lower the index most along its bonds, and can halve the birefringence.", "The onsets rest on HSE06's gap, which is too narrow in such crystals, and leave out excitons, which lower a real edge and so take back much of that error, or reverse it. In our two tests, that gap lay 0.3 and 0.4 eV above the measured edge of absorption.", "Coordinates of k are in the reciprocal axes of the conventional cell.", "The remaining notes are on the crystal's structure and ground state.", "In a crystal of molecules, the gap in r²SCAN+rVV10 was typically 35 to 45% narrower than by G₀W₀ in our tests."], "values": {"refractive_index_at_long_wavelengths": 1.93, "electronic_permittivity": 3.71, "refractive_index_at_589_nm": 2.08, "refractive_index_at_589_nm_by_polarisation": {"along b": 1.71, "at 21° from c": 2.16, "at 18° from a": 2.32}, "birefringence_at_long_wavelengths": 0.48, "birefringence_at_589_nm": 0.616, "abbe_number": 5.4, "onset_of_direct_absorption_at_1_per_μm_eV": 2.9, "onset_above_band_gap_eV": 0.01, "onset_of_direct_absorption_at_10_per_μm_eV": 2.91, "direct_absorption_at_589_nm_per_μm": 0, "efficiency_of_an_ideal_solar_cell_0.5_μm_thick_by_direct_absorption_percent": 4.9}, "structure": {"cell": {"a": 16.265, "b": 8.418, "c": 10.895, "beta": 128.51}, "sites": [["C", "4c", 0.0161, 0, 0.0748], ["C", "4c", 0.0399, 0.5406, 0.7266], ["C", "4c", 0.0463, 0.0996, 0.7802], ["C", "4c", 0.051, 0.5316, 0.3887], ["C", "4c", 0.0587, 0.9949, 0.8909], ["C", "4c", 0.1201, 0.1077, 0.7556], ["C", "4c", 0.1281, 0.0103, 0.2143], ["C", "4c", 0.1439, 0.8898, 0.9682], ["C", "4c", 0.1363, 0.5358, 0.1727], ["C", "4c", 0.1587, 0.524, 0.5218], ["C", "4c", 0.1694, 0.9051, 0.3397], ["C", "4c", 0.1944, 0.1259, 0.2257], ["C", "4c", 0.2084, 0.0079, 0.8399], ["C", "4c", 0.2008, 0.6342, 0.6443], ["C", "4c", 0.2172, 0.8954, 0.9428], ["C", "4c", 0.2099, 0.5225, 0.1719], ["C", "4c", 0.2252, 0.4097, 0.5313], ["H", "4c", 0.0202, 0.1801, 0.2832], ["H", "4c", 0.0728, 0.5457, 0.1773], ["H", "4c", 0.1207, 0.5479, 0.8267], ["H", "4c", 0.1116, 0.1942, 0.6745], ["H", "4c", 0.1186, 0.8172, 0.3344], ["H", "4c", 0.153, 0.8041, 0.05], ["H", "4c", 0.1506, 0.7257, 0.6356], ["H", "4c", 0.1622, 0.2116, 0.1321], ["H", "4c", 0.1942, 0.3257, 0.4364], ["H", "4c", 0.2165, 0.3146, -0.0053]], "relaxed_in": "r²SCAN+rVV10", "starting_structure": "a measured one from the Crystallography Open Database"}, "ground_state": {"method": "r²SCAN+rVV10", "program": "dft", "energy_above_hull_meV_per_atom": 336, "magnetic_order": "none"}, "notes_on_the_results": {"notes": ["Every transition is moved up by 0.61 eV, which makes the least direct gap 2.90 eV, as in HSE06. That is also its band gap, to within 0.02 eV.", "The transition across r²SCAN+rVV10's least direct gap, at a point near k = (0.6, 0, −0.39), is allowed: its Kane energy 2|p|²/m is 1.11 eV, as a mean over polarisations.", "Some polarisation reaches 1 per μm at 2.90 eV, and at 3.69 eV all of them do, a spread of 0.79 eV. The first polarisation lies at 3° from c and the last along b, 90° apart. In between, the strongest absorption falls back to 0.00 per μm, at 3.36 eV.", "Up to 10 eV, the mean ε₂, smoothed by 0.1 eV, has peaks of 4.2 at 3.0 eV, 4.3 at 3.8 eV, 3.3 at 5.2 eV and 2.6 at 7.8 eV.", "Sunlight (AM1.5G) offers 2.5 mA/cm² above the band gap of 2.89 eV, of which a film 500 nm thick on a mirror, with no reflection at its front, absorbs 2.1. With only the radiative loss of a perfect absorber with that gap, a film's efficiency would be 4.9%.", "The remaining notes are on the crystal's structure and ground state.", "Its volume ends 8% smaller than in the measured structure from which it began. The calculation leaves out thermal and zero-point expansion."]}, "run_times": {"this_property": ["HSE06 single point with band energies (54 atoms, 3×3×3 k-mesh, bands at 9 k-points): 45 s on 32 vCPUs (AMD EPYC).", "r²SCAN+rVV10 single point with independent-particle optics (54 atoms, 36 k-points, 215 bands, k·p interpolation between the k-points): 42 s on 16 vCPUs (AMD EPYC).", "r²SCAN+rVV10 single point with independent-particle optics (54 atoms, 36 k-points, 1 k-point for the optics, 72 empty bands): 26 s on 16 vCPUs (AMD EPYC).", "Together these used 42 vCPU-minutes."]}}